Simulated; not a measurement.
{"formula": "KNp6O18", "space_group": "P1", "property": "relaxed structure and formation energy", "method": {"name": "r²SCAN+U (U = 1 eV on Np)", "program": "dft", "known_error": "On 18 oxides and halides of Np and Pu in our tests, each left out of the fit of its elements' energies, it missed measured formation enthalpies by 0.04 eV per atom on average, but, partly against estimated enthalpies, it put some halides 0.05 to 0.27 too low."}, "notes": ["DFT took every step of the relaxation. No distortion of lower symmetry was looked for, except any that an order of spins or orbitals brings, so the crystal may be unstable against one.", "The values with spin–orbit coupling rest on a further run, with no atom moved and the spins started along c. All the others leave it out.", "The hull is built from a list of measured and predicted phases of these elements, in the same method. Most of those were relaxed by a learned potential and then loosely by DFT, which in a few left the potential's cell as it was.", "The energies of the metals with a U, and of O₂, F₂ and Cl₂, each have a shift that is fitted to measured formation enthalpies.", "A label such as Np1 counts that element's sites, in the structure's order.", "The formation energy is relative to bcc K, Np's fitted energy and O₂'s fitted energy.", "Our list of phases has no other structure of this formula, so none was compared.", "The moments on neptunium are the spins alone, without the orbital moment, which opposes the spin and is usually as large or larger. The real moments on neptunium, and their order, may be quite different, or they may vanish.", "Neptunium has no stable isotope, so this crystal is radioactive.", "The formation energy isn't corrected for spin–orbit coupling.", "In our tests on NpO₂ and PuO₂, the gap in r²SCAN+U was 0.9 to 1.4 eV too narrow (against the measured gaps in McCleskey et al., J. Appl. Phys. 113, 013515, 2013).", "With spin–orbit coupling a gap in r²SCAN+U is usually too narrow, so it needn't be nearer the real one than the gap without.", "r²SCAN+U can choose the wrong magnetic order, or give one to a crystal that really has none."], "caution": "Some of these results are doubtful; see the notes after them.", "structure": {"cell": {"a": 8.011, "b": 8.01, "c": 8.15, "alpha": 92.13, "beta": 89.39, "gamma": 120.3}, "sites": [["K", "1a", 0.0232, 0.0675, -0.0163], ["Np", "1a", 0.487, 0.475, 0.2507], ["Np", "1a", 0.4879, 0.9772, 0.2548], ["Np", "1a", 0.4898, 0.9783, 0.7548], ["Np", "1a", 0.4879, 0.4766, 0.7507], ["Np", "1a", 0.9874, 0.4737, 0.2504], ["Np", "1a", 0.9886, 0.4781, 0.7509], ["O", "1a", 0.198, 0.4089, 0.2031], ["O", "1a", 0.1711, 0.7378, 0.2927], ["O", "1a", 0.2099, 0.7685, 0.7164], ["O", "1a", 0.2149, 0.3983, 0.796], ["O", "1a", 0.3978, 0.2099, 0.2098], ["O", "1a", 0.4043, 0.1585, 0.7903], ["O", "1a", 0.4302, 0.4282, 0.5154], ["O", "1a", 0.4514, 0.91, 0.0297], ["O", "1a", 0.5271, 1.047, 0.4788], ["O", "1a", 0.5454, 0.5259, 0.9869], ["O", "1a", 0.5722, 0.7969, 0.7252], ["O", "1a", 0.571, 0.7378, 0.2868], ["O", "1a", 0.7564, 0.5471, 0.7107], ["O", "1a", 0.7738, 0.1859, 0.797], ["O", "1a", 0.8067, 0.2065, 0.2034], ["O", "1a", 0.7724, 0.5308, 0.2877], ["O", "1a", 0.99, 0.537, 0.9752], ["O", "1a", 0.9873, 0.4185, 0.5276]], "relaxed_in": "r²SCAN+U (U = 1 eV on Np)", "before_relaxation": {"source": "a guess, made by putting other elements into another crystal's structure, and relaxing or resizing it with learned potentials", "space_group": "P1", "cell": {"a": 8.011, "b": 8.015, "c": 8.263, "alpha": 90.01, "beta": 90.01, "gamma": 119.93}, "sites": [["K", "1a", 0, 0, 0], ["Np", "1a", 0.4884, 0.477, 0.2511], ["Np", "1a", 0.4882, 0.977, 0.253], ["Np", "1a", 0.4885, 0.9767, 0.7528], ["Np", "1a", 0.4889, 0.4768, 0.7509], ["Np", "1a", 0.988, 0.4766, 0.251], ["Np", "1a", 0.9881, 0.4769, 0.7516], ["O", "1a", 0.1888, 0.4042, 0.2433], ["O", "1a", 0.1893, 0.7575, 0.2482], ["O", "1a", 0.2095, 0.7704, 0.7567], ["O", "1a", 0.2126, 0.3946, 0.757], ["O", "1a", 0.4071, 0.2044, 0.2475], ["O", "1a", 0.4102, 0.1703, 0.7577], ["O", "1a", 0.486, 0.4763, 0.5042], ["O", "1a", 0.4863, 0.9751, 0.0264], ["O", "1a", 0.4886, 0.9776, 0.4785], ["O", "1a", 0.4896, 0.4765, 0.9984], ["O", "1a", 0.5666, 0.783, 0.7564], ["O", "1a", 0.5686, 0.749, 0.2486], ["O", "1a", 0.7626, 0.5568, 0.7532], ["O", "1a", 0.7683, 0.1823, 0.758], ["O", "1a", 0.7873, 0.196, 0.2462], ["O", "1a", 0.7871, 0.5495, 0.2475], ["O", "1a", 0.9873, 0.4768, 0.9801], ["O", "1a", 0.9887, 0.4763, 0.523]]}}, "values": {"formation_energy_eV_per_atom": -2.878, "energy_above_hull_meV_per_atom": 15, "band_gap_eV": 1.58, "gap_is_direct": true, "least_direct_gap_eV": 1.58, "density_g_per_cm3": 6.44, "volume_Å3_per_atom": 18.05, "magnetic_order": "ferrimagnetic", "kind_of_order_is_decided_in_this_method": true, "net_moment_μB_per_formula_unit": 1.0, "band_gap_with_spin_orbit_eV": 1.11, "dimensions_of_bonding": 3, "is_polar": true, "nearest_neighbours_Å": {"Np–O": 1.86, "K–O": 2.8}, "neighbours": {"K": "6 O at 2.80 to 3.20 Å [1 more O at 3.76 Å]", "Np1 and Np6": "6 O (2 at 1.86 to 1.88 and 4 at 2.12 to 2.24 Å, the nearest two 178 to 180° apart) [NpO₆ octahedron, uneven bonds]", "Np2": "6 O (2 at 1.87 to 1.88 and 4 at 2.31 to 2.35 Å, the nearest two 179° apart) [NpO₆ octahedron, uneven bonds]", "Np3, Np4 and Np5": "6 O (4 at 1.88 to 2.05 and 2 at 2.31 to 2.32 Å) [NpO₆ octahedron, uneven bonds]", "O1 and O14": "2 Np at 2.03 to 2.14 Å (144 to 147° apart) and 1 K at 2.91 to 3.05 Å", "O2, O7, O8, O9, O10, O11, O12, O13, O17 and O18": "2 Np (1 at 1.86 to 1.96 and 1 at 2.20 to 2.35 Å) (144 to 156° apart)", "O3 and O16": "2 Np at 2.01 to 2.12 Å (148 to 153° apart)", "O4 and O15": "2 Np (1 at 1.91 to 1.98 and 1 at 2.24 to 2.32 Å) (140 to 143° apart) and 1 K at 2.80 to 3.03 Å", "O5 and O6": "2 Np (1 at 1.88 to 1.90 and 1 at 2.32 to 2.35 Å) (140 to 143° apart) and 1 K at 3.17 to 3.20 Å"}, "shortest_distances_of_other_pairs_Å": {"Np–Np": 3.97, "K–Np": 3.97}, "lowest_mixture_of_other_formulas": [{"formula": "NpO3", "space_group": "I4/mcm", "share_of_atoms": 0.64, "formation_energy_eV_per_atom": -2.846, "structure_is_by_analogy": true}, {"formula": "K2Np2O7", "space_group": "Imma", "share_of_atoms": 0.22, "formation_energy_eV_per_atom": -2.816, "structure_is_from": "Alexandria"}, {"formula": "Np2O5", "space_group": "C2/c", "share_of_atoms": 0.14, "formation_energy_eV_per_atom": -3.232, "structure_is_from": "the Materials Project"}], "energy_above_that_mixture_meV_per_atom": 15, "lower_form_from_a_second_start": {"space_group": "P-1", "cell": {"a": 8.036, "b": 8.05, "c": 8.215, "alpha": 89.02, "beta": 89.7, "gamma": 60.3}, "sites": [["K", "1a", 0, 0, 0], ["Np", "1c", 0, 0.5, 0], ["Np", "1d", 0.5, 0, 0], ["Np", "1e", 0.5, 0.5, 0], ["Np", "1f", 0.5, 0, 0.5], ["Np", "1g", 0, 0.5, 0.5], ["Np", "1h", 0.5, 0.5, 0.5], ["O", "2i", 0.0361, 0.4963, 0.7462], ["O", "2i", 0.1832, 0.5769, 0.4691], ["O", "2i", 0.1874, 0.2297, 0.0108], ["O", "2i", 0.2164, 0.5816, 0.0274], ["O", "2i", 0.2409, 0.1795, 0.4874], ["O", "2i", 0.4143, 0.8196, 0.0316], ["O", "2i", 0.4318, 0.7583, 0.4671], ["O", "2i", 0.4585, 0.5477, 0.7749], ["O", "2i", 0.4775, 0.9832, 0.7527]]}}, "notes_on_the_results": {"notes": ["The crystal's relaxation moved far from the starting structure.", "Through its 6 O, each Np shares corners with 6 Np (Np–O–Np 140 to 156°). That count leaves out K.", "Started from a learned potential's guess instead, DFT relaxes the crystal into another form, with space group P-1 and 18.46 Å³ per atom, which is 4 meV per atom lower. That form is ferrimagnetic, with moments of up to 1.63 μB within atomic spheres.", "Neighbours in that form: K has 6 O (4 at 2.91 and 2 at 2.93 Å). Np1 and Np2 have 6 O at 1.90 to 2.27 Å [NpO₆ octahedron, uneven bonds, angles 87 to 93°]. Np3 and Np5 have 6 O (4 at 1.87 to 2.05 and 2 at 2.33 to 2.34 Å) [NpO₆ octahedron, uneven bonds]. Np4 has 6 O (2 at 1.86, 2 at 2.09 and 2 at 2.29 Å, the nearest two 180° apart) [NpO₆ octahedron, uneven bonds]. Np6 has 6 O (2 at 1.88, 2 at 2.29 and 2 at 2.32 Å, the nearest two 180° apart) [NpO₆ octahedron, uneven bonds]. O1 and O9 have 2 Np at 2.04 to 2.10 Å (165° apart). O2, O5, O7 and O8 have 2 Np (1 at 1.86 to 1.88 and 1 at 2.29 to 2.34 Å) (147 to 160° apart). O3 and O6 have 2 Np (1 at 1.90 to 1.94 and 1 at 2.27 to 2.33 Å) (144 to 148° apart) and 1 K at 2.91 Å. O4 has 2 Np at 2.05 and 2.16 Å (146° apart) and 1 K at 2.93 Å.", "The other values and the later notes are of the crystal, and not of that form.", "Occupations of the f shells' natural orbitals, out of 1 for each spin, with U = 1 eV on Np: Np1, majority 1.00, 0.52, 0.30, 0.27, 0.16, 0.15, 0.09 and minority 0.44, 0.21, 0.20, 0.13, 0.12, 0.08, 0.00; Np2, majority 0.99 × 2, 0.50, 0.21, 0.20, 0.06, 0.04 and minority 0.38, 0.16 × 2, 0.06, 0.05, 0.02, 0.00; Np3, majority 1.00, 0.50, 0.37, 0.22, 0.17, 0.14, 0.09 and minority 0.42, 0.26, 0.18, 0.14, 0.12, 0.09, 0.00; Np4, majority 1.00, 0.44, 0.43, 0.20, 0.17, 0.13, 0.12 and minority 0.32 × 2, 0.17, 0.15, 0.12, 0.11, 0.00. Other sites are left out. These 5f orbitals are found without spin–orbit coupling, which would mix them, so the real states are combinations of them.", "The electrons with a U may settle in several states, and this is the lowest that a search found in this cell.", "The band gap is direct, at Γ. Both edges of the gap belong to the majority spin."]}, "run_times": {"relaxation_and_ground_state": ["The learned potential PET-OMat, first guess at the structure, which DFT may not use (25 atoms): 17 s on 4 vCPUs (AMD EPYC).", "r²SCAN+U single point, 127 runs: from 44 s (25 atoms, 18 k-points, spin-polarised, light settings) to 16 min (50 atoms, 60 k-points, spin-polarised) on 16 vCPUs, summing to 4.8 h.", "r²SCAN+U single point, 4 runs (spin-polarised): from 7.4 min (25 atoms, 120 k-points) to 33 min (50 atoms, 60 k-points) on 32 vCPUs, summing to 68 min.", "r²SCAN+U search for the lowest filling of the orbitals, 4 runs (25 atoms, 8 k-points, spin-polarised, light settings): 66 s to 19 min each on 4 vCPUs (Intel Xeon), summing to 46 min.", "r²SCAN+U relaxation, unconverged (25 atoms, 120 k-points, spin-polarised, 30 steps): 2.8 h on 16 vCPUs (Intel Xeon).", "r²SCAN+U relaxation, 8 runs (spin-polarised): from 9.9 min (25 atoms, 120 k-points, 2 steps) to 72 min (25 atoms, 120 k-points, 19 steps) on 16 vCPUs, summing to 4.1 h.", "r²SCAN+U relaxation, with its SCF unconverged (25 atoms, 3×3×3 k-mesh, spin-polarised): 5.4 min on 16 vCPUs (Intel Xeon).", "r²SCAN+U single point, with its SCF unconverged, 4 runs (spin-polarised): from 14 min (25 atoms, 120 k-points) to 67 min (50 atoms, 60 k-points) on 16 vCPUs, summing to 2.5 h.", "r²SCAN+U single point with band energies, 3 runs (25 atoms, spin-polarised): from 97 s (3×3×3 k-mesh, bands at 13 k-points) to 8.9 min (120 k-points, bands at 106 k-points) on 16 vCPUs (Intel Xeon), summing to 17 min.", "r²SCAN+U+SOC single point with band energies, 2 runs (25 atoms, 3×3×3 k-mesh): 14 min (bands at 13 k-points) and 2.5 h (with a search for the band edges over many further k-points) on 16 vCPUs (Intel Xeon).", "Together these used 315 vCPU-hours."]}}